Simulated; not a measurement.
{"formula": "BaCuScS3", "space_group": "Cmcm", "property": "self-trapping of a carrier as a small polaron", "of": {"carrier": "hole"}, "method": {"name": "r²SCAN supercell at one k-point, searched from several distortions in PBEsol, with the carrier's self-interaction avoided by taking its energy from an orbital of the distorted, neutral cell and its forces from a run with a twentieth of it", "program": "VASP 6.6.1, with our DFT code for the permittivities", "known_error": "In 34 cases in oxides and halides, of which only three were free holes, it agreed with measurement on whether a carrier traps itself."}, "notes": ["A starting distortion around a single atom was calculated for Cu and S, and for no other element.", "Only a few of the crystal's bonds and sites were distorted, so a trap elsewhere isn't ruled out.", "The remaining notes are on the crystal's structure and ground state.", "r²SCAN puts Cu's and Ag's filled d levels too high, so such a compound's gap is typically 0.6 to 1.1 eV too narrow, and can close."], "structure": {"cell": {"a": 3.894, "b": 13.446, "c": 9.804}, "sites": [["Ba", "4c", 0, 0.256, 0.25], ["Cu", "4c", 0, 0.5329, 0.25], ["Sc", "4a", 0, 0, 0], ["S", "4c", 0, 0.9375, 0.25], ["S", "8f", 0, 0.3732, 0.5544]], "relaxed_in": "r²SCAN", "starting_structure": "a calculated one from the Materials Project"}, "values": {"trapping_energy_eV": 0.0}, "ground_state": {"method": "r²SCAN", "program": "our DFT code", "energy_above_hull_meV_per_atom": 0, "magnetic_order": "none"}, "notes_on_the_results": {"notes": ["The supercell has 60 atoms, and its images lie 9.8 Å apart. In that cell, at one mean-value k-point, away from Γ, VASP relaxed six starting distortions with PBEsol, in which none bound the hole, and then the likeliest of them with r²SCAN. In r²SCAN, at that k-point, the undistorted cell's highest filled orbital is 54% on Cu and 42% on S, counting only what lies within spheres about the atoms.", "No self-trapped hole was found. From the likeliest starting structure it spread too far to count as localised in both functionals, even when the forces that it exerts on the atoms were artificially increased. So the trapping energy is given as 0. A large polaron, wider than the cell, isn't ruled out."]}, "run_times": {"this_property": ["Our DFT code, r²SCAN single point (12 atoms, 48 k-points): 8 s on 4 vCPUs (AMD EPYC).", "Our DFT code, r²SCAN DFPT Γ-point phonons, permittivity and Born charges with their ground state (12 atoms, 96 k-points, further k-points of its own for the field's response): 51 s on 16 vCPUs (AMD EPYC).", "pydefect, finite-size charge corrections, 2 runs: 2 to 3 s each on 4 vCPUs (Intel Xeon)."]}}